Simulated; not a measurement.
{"formula": "YRhIrB2", "space_group": "I-4m2", "property": "relaxed structure and formation energy", "method": {"name": "r²SCAN", "program": "dft", "known_error": "On alloys and other crystals with few anions or none in our tests, it missed measured formation enthalpies by 0.05 eV per atom and volumes by 1.5% on average. Its competing phases and elements may have used any of our builds. Put on one zero, their energies agreed within 0.13 meV per atom in nine of ten, but about one magnetic run in fifty ended in another state."}, "notes": ["A learned potential took the relaxation's first steps, and DFT finished it. No distortion of lower symmetry was looked for, except any that an order of spins or orbitals brings, so the crystal may be unstable against one.", "The values with spin–orbit coupling rest on a further run, with no atom moved. All the others leave it out.", "The hull is built from a list of measured and predicted phases of these elements, in the same method. Most of those were relaxed by a learned potential and then loosely by DFT, which in a few left the potential's cell as it was.", "In our tests the cohesive energies of 22 transition metals missed by 0.4 eV per atom on average, and a compound carries its elements' errors in proportion.", "The states at the Fermi level are averaged over about 0.1 eV.", "The formation energy is relative to hcp Y (ferromagnetic in r²SCAN, unlike the real metal; the moments lower that metal by about 40 meV per Y atom), fcc Rh, fcc Ir and α-rhombohedral B.", "Our list of phases has no other structure of this formula, so none was compared."], "structure": {"cell": {"a": 3.833, "c": 9.445}, "sites": [["Y", "2a", 0, 0, 0], ["Rh", "2c", 0, 0.5, 0.25], ["Ir", "2d", 0, 0.5, 0.75], ["B", "4e", 0, 0, 0.3541]], "relaxed_in": "r²SCAN", "before_relaxation": {"source": "a calculated one from the Alexandria database", "space_group": "I-4m2", "cell": {"a": 3.847, "c": 9.459}, "sites": [["Y", "2a", 0, 0, 0], ["Rh", "2c", 0, 0.5, 0.25], ["Ir", "2d", 0, 0.5, 0.75], ["B", "4e", 0, 0, 0.3575]]}}, "values": {"formation_energy_eV_per_atom": -0.773, "energy_above_hull_meV_per_atom": 54, "cohesive_energy_eV_per_atom": 6.59, "band_gap_eV": 0.0, "states_at_fermi_level_per_eV_per_atom": 0.25, "unenhanced_sommerfeld_coefficient_mJ_per_K2_per_mol_of_atoms": 0.58, "density_g_per_cm3": 9.71, "volume_Å3_per_atom": 13.87, "magnetic_order": "none", "formation_energy_with_spin_orbit_eV_per_atom": -0.766, "band_gap_with_spin_orbit_eV": 0.0, "states_at_fermi_level_with_spin_orbit_per_eV_per_atom": 0.25, "dimensions_of_bonding": 3, "is_polar": false, "nearest_neighbours_Å": {"Ir–B": 2.15, "Rh–B": 2.15, "Y–B": 3.04}, "neighbours": {"Y": "8 B at 3.04 Å, 4 Rh at 3.04 Å and 4 Ir at 3.04 Å [2 more B at 3.34 Å]", "Rh": "4 B at 2.15 Å, 4 Ir at 2.71 Å and 4 Y at 3.04 Å [RhB₄ tetrahedron, angles 102 to 126°]", "Ir": "4 B at 2.15 Å, 4 Rh at 2.71 Å and 4 Y at 3.04 Å [IrB₄ tetrahedron, angles 102 to 126°]", "B": "2 Rh at 2.15 Å, 2 Ir at 2.15 Å and 4 Y at 3.04 Å"}, "shortest_distances_of_other_pairs_Å": {"Y–Y": 3.83, "Rh–Rh": 3.83, "Ir–Ir": 3.83}, "lowest_mixture_of_other_formulas": [{"formula": "Y2Rh2Ir3B4", "space_group": "Fmmm", "share_of_atoms": 0.733, "formation_energy_eV_per_atom": -0.846, "structure_is_from": "OQMD"}, {"formula": "YRhB2", "space_group": "Pnma", "share_of_atoms": 0.267, "formation_energy_eV_per_atom": -0.776, "structure_is_from": "our own calculations"}], "energy_above_that_mixture_meV_per_atom": 54}, "notes_on_the_results": {"notes": ["No lower state came from starting with parallel or opposed spins."]}, "run_times": {"relaxation_and_ground_state": ["The learned potential PET-MAD, first guess at the structure, which DFT may not use (5 atoms): 11 s on 4 vCPUs (AMD EPYC).", "r²SCAN single point, 9 runs: from 4 s (5 atoms, 576 k-points, light settings) to 15 s (5 atoms, 1,600 k-points) on 4 vCPUs, summing to 89 s.", "r²SCAN single point (10 atoms, 288 k-points, spin-polarised, light settings): 12 s on 16 vCPUs (Intel Xeon).", "r²SCAN relaxation (5 atoms, 576 k-points, 6 steps): 14 s on 4 vCPUs (AMD EPYC).", "r²SCAN single point with band energies (5 atoms, 600 k-points, bands at 284 k-points): 20 s on 4 vCPUs (AMD EPYC).", "r²SCAN single point with density of states (5 atoms, 243 k-points, 1,944-point k-mesh for the density of states): 13 s on 4 vCPUs (AMD EPYC).", "r²SCAN+SOC single point with density of states (5 atoms, 243 k-points, 1,944-point k-mesh for the density of states): 12 s on 16 vCPUs (AMD EPYC).", "Together these used 16 vCPU-minutes."]}}